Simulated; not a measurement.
{"formula": "Zr5Fe2Au", "space_group": "I4/mcm", "property": "altermagnetism and spin splitting", "method": {"name": "r²SCAN", "program": "dft", "known_error": "Its classing of a given order agreed with a second analysis for all 137 antiferromagnets in our tests, so it is as sure as the calculated order and structure."}, "notes": ["The values leave out spin–orbit coupling.", "The remaining notes are on the crystal's structure and ground state.", "r²SCAN puts the magnetic metals Cr, Fe and Co too low in energy beside many of their compounds, so one that has been made can seem unstable, most of all where that element is among its competing phases.", "r²SCAN can give a metal moments that are too large, or that the real one lacks, and can choose the wrong order."], "caution": "The crystal's structure or ground state is in some doubt; see the notes after the results.", "values": {"is_altermagnet": false, "largest_spin_moment_within_a_sphere_μB": 2.08, "best_other_order_less_best_altermagnet_meV_per_magnetic_atom": -9.9}, "structure": {"cell": {"a": 7.321, "c": 11.538}, "sites": [["Zr", "4c", 0, 0, 0], ["Zr", "16l", 0.1555, 0.6555, 0.1422], ["Fe", "8h", 0.3669, 0.8669, 0], ["Au", "4a", 0, 0, 0.25]], "relaxed_in": "r²SCAN", "starting_structure": "a calculated one from the Alexandria database"}, "ground_state": {"method": "r²SCAN", "program": "dft", "energy_above_hull_meV_per_atom": 104, "magnetic_order": "antiferromagnetic"}, "notes_on_the_results": {"notes": ["In the calculated order, spins are parallel out to 2.76 Å, and opposed in half of the Fe–Fe pairs at 4.04 Å and in all at 5.71 Å. The real crystal's pattern can be another.", "It isn't an altermagnet, since a translation takes one spin's atoms to the other's, which makes the two spins' bands the same at every k-point. Of the orders that were searched, the best altermagnet lies 9.9 meV per Fe higher.", "The remaining notes are on the crystal's structure and ground state.", "In its magnetic order, a distortion strains the crystal by up to 0.4% and shifts atoms by up to 0.02 Å, which is averaged out in the structure that is given."]}}